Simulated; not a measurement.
{"formula": "Rb3BiSe3", "space_group": "P2_13", "property": "Bader charges", "method": {"name": "r²SCAN+rVV10, with Bader's analysis of the density", "program": "our DFT code", "known_error": "In our tests on over 100 crystals, our DFT code's and VASP's mean charges of an element differed by 0.01 e in the median, and by about 0.3 e at most, in perchlorates, where our DFT code's match a calculation with all the electrons."}, "notes": ["A Bader charge is not an oxidation state: in a salt it's usually smaller, and in an alloy it also counts how the atoms share the space.", "Our own script averages the atoms' charges, and gives any maximum of the density on a bond between two like atoms of a non-metal or metalloid to those atoms.", "The values leave out spin–orbit coupling.", "The remaining notes are on the crystal's structure and ground state.", "Without spin–orbit coupling, the gap in r²SCAN+rVV10 of a compound of Pb, Bi or Po can be far wider than the real one, as it is in PbTe and Bi₂Te₃.", "With spin–orbit coupling a gap in r²SCAN+rVV10 is usually too narrow, so it needn't be nearer the real one than the gap without."], "caution": "The crystal's structure or ground state is in some doubt; see the notes after the results.", "structure": {"cell": {"a": 10.08}, "sites": [["Rb", "4a", 0.07, 0.07, 0.07], ["Rb", "4a", 0.3141, 0.3141, 0.3141], ["Rb", "4a", 0.8239, 0.8239, 0.8239], ["Bi", "4a", 0.5343, 0.5343, 0.5343], ["Se", "12b", 0.0015, 0.2177, 0.3893]], "relaxed_in": "r²SCAN+rVV10", "starting_structure": "a calculated one from the Materials Project"}, "values": {"mean_charges_e": {"Rb": 0.79, "Bi": 0.85, "Se": -1.08}, "mean_basin_volumes_Å3": {"Rb": 29.1, "Bi": 35.2, "Se": 44.5}}, "ground_state": {"method": "r²SCAN+rVV10", "program": "our DFT code", "energy_above_hull_meV_per_atom": 0, "magnetic_order": "none"}, "notes_on_the_results": {"notes": ["The remaining notes are on the crystal's structure and ground state.", "The ground state's band edges weren't searched for again with spin–orbit coupling, so its gap with that may be too wide."]}, "run_times": {"this_property": ["Our DFT code, r²SCAN+rVV10 single point with Bader charges (28 atoms, 54 k-points): 32 s on 16 vCPUs (AMD EPYC)."]}}